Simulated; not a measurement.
{"formula": "Hf4Ru12C3", "space_group": "P4/mmm", "property": "orbital make-up of the electronic states", "method": {"name": "r²SCAN, with Löwdin's projections of the states", "program": "our DFT code", "known_error": "In our tests on 61 crystals, our DFT code and VASP agreed within 0.05 eV on a centre and 1 point on a share nine times in ten, but another choice of orbitals often changes a share by 10 to 60% of itself, and typically moves a centre by 0.1 eV, or by 0.3 for an early metal's d and 0.7 for a metal's p."}, "notes": ["Our DFT code projects the states on free atoms' orbitals, made orthogonal by Löwdin's method, and our own script averages over energy, so counts and shares are approximate.", "A shell's centre is the mean energy of the middle 80% of its filled states, over all its element's atoms, and its marks are the means around their 10% and 90% points. Its count includes its share of the bonds, so a formally empty shell has one too.", "Energies are from the Fermi level, and states are counted down to −12 eV, or −17 for Hf 5d and C 2p. A shell may have gaps between its marks, so its centre is a mean and needn't be a level. Weight in a distant band can pull a mark far out, and the centre too.", "Densities of states are of both spins, and are converged to about 5%, except beside narrow peaks and in dips. Those at the Fermi level are averaged over about 0.1 eV, so beside a steep edge they take in its tail.", "The rest of the states lies in shells that aren't named, such as most elements' outer s, or in no orbital, as between the atoms. Most metals' empty p shells aren't projected on, so their neighbours' counts and shares take in part of that weight.", "These states are calculated without spin–orbit coupling, which would split Hf 5d."], "caution": "The crystal's structure or ground state is in some doubt; see the notes after the results.", "structure": {"cell": {"a": 4.055, "c": 15.892}, "sites": [["Hf", "2g", 0, 0, 0.1274], ["Hf", "2g", 0, 0, 0.3835], ["Ru", "2e", 0, 0.5, 0.5], ["Ru", "2f", 0, 0.5, 0], ["Ru", "2h", 0.5, 0.5, 0.1274], ["Ru", "2h", 0.5, 0.5, 0.3845], ["Ru", "4i", 0, 0.5, 0.2508], ["C", "1c", 0.5, 0.5, 0], ["C", "2h", 0.5, 0.5, 0.2621]], "relaxed_in": "r²SCAN", "starting_structure": "a calculated one from the Materials Project"}, "values": {"filled_shells": {"Hf 5d": {"electrons_per_atom": 2.8, "centre_eV": -2.7, "lower_mark_eV": -4.8, "upper_mark_eV": -0.7}, "Ru 4d": {"electrons_per_atom": 7.1, "centre_eV": -2.64, "lower_mark_eV": -5.3, "upper_mark_eV": -0.7}, "C 2p": {"electrons_per_atom": 3.1, "centre_eV": -5.8, "lower_mark_eV": -7.5, "upper_mark_eV": -2.6}}, "states_at_the_fermi_level_per_eV_per_atom": 0.52, "mean_states_per_eV_per_atom_in_ranges_from_the_fermi_level": {"−1.5 to 0 eV": 1.08, "−0.3 to 0 eV": 0.59, "0 to 0.3 eV": 0.47, "0 to 1.5 eV": 0.41}, "shares_at_the_fermi_level_percent": {"Ru 4d": 76, "Hf 5d": 12, "C 2p": 1, "the rest": 11}, "states_at_the_fermi_level_per_eV_per_atom_of_its_element": {"Hf 5d": 0.29, "Ru 4d": 0.63, "C 2p": 0.039}}, "ground_state": {"method": "r²SCAN", "program": "our DFT code", "energy_above_hull_meV_per_atom": 64, "magnetic_order": "antiferromagnetic", "kind_of_order_is_decided_in_this_method": false}, "notes_on_the_results": {"notes": ["Within 1.5 eV of the Fermi level the density of states, per eV and atom and averaged over about 0.1 eV, is highest (1.63) at −1.00 eV. Within 1.5 eV of the Fermi level it is lowest (0.22) at the upper end of that range.", "The remaining notes are on the crystal's structure and ground state.", "The magnetic order is undecided, since the lowest states are too close to rank with confidence. DFT often gives a metal weak moments that the real one lacks, so this one's may not be real."]}, "run_times": {"this_property": ["Our DFT code, r²SCAN single point with density of states (38 atoms, 243 k-points, 768-point k-mesh for the density of states, spin-polarised): 12 min on 16 vCPUs (Intel Xeon)."]}}